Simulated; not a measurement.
{"property": "adsorption energy", "adsorbate": "Si(nPr)Cl3", "adsorbate_name": "trichloro(propyl)silane", "adsorbate_formula": "C3H7Cl3Si", "surface": "bare Cu₂O(111)", "series": ["Adsorption of Si(nPr)Cl3 on bare oxides, changing the oxide"], "definition": "The energy of the slab with one adsorbate, less those of the relaxed clean slab and the free adsorbate, so that a negative one means binding. It has no zero-point, thermal or spin–orbit term.", "method": "Plane-wave PAW DFT, with a dipole correction and Gaussian smearing of 0.01 eV, extrapolated to none. r²SCAN+rVV10 relaxed the slabs at a cutoff of 570 eV with the Γ point. rev-vdW-DF2, RPBE-D3, HSE06-D3 and ωB97M-V are self-consistent single points on those structures, at 510 eV (570 for ωB97M-V). D3 is the dftd3 library's, with zero damping for RPBE and Becke–Johnson damping for HSE06. The free adsorbate is in a box, at Γ, relaxed from a conformer that the learned potential OrbMol chose. The DFT code's cutoffs are the middle of a smooth edge, and its single points have its search for lower electronic states. The slab's runs have no spin, and that with the adsorbate was tested for a magnetic state.", "slab": "The slab was cut from the bulk crystal, with 4 trilayers, of which the lowest 2 are held. Its back is bare and relaxed. Its cell has 32 O and 64 Cu, and one adsorbate on one side, which is 0.81 per nm².", "search": "The learned potential PET-MAD with D3 and another learned potential proposed poses from 240 starts and 48 further moves. DFT took a few steps in 13 trials, and went on to relax 6. The search was for the whole molecule, and didn't look for its reactions, whose products may lie much lower. Starts were put in contact, so a barrier may lie between the gas and a structure here.", "known_errors": "Against 25 measured energies of small molecules on bare MgO, TiO₂ and ZnO, r²SCAN+rVV10 passed our check. It missed them by 0.12 eV on average (20% of their mean), always binding too strongly, and changes between like cases by 0.08 eV (23%). The other methods' errors in the energies were 9% in rev-vdW-DF2, 17% in RPBE-D3, 24% in HSE06-D3 and 19% in ωB97M-V. None of those adsorbates had Cl or Si, so this case counts as unchecked. In 76 adsorptions of molecules on silicon and, less often, its oxide and nitride, mostly weak ones, the mean differences from our values corrected to CCSD(T) were 8% (0.05 eV) for r²SCAN+rVV10, 10% for rev-vdW-DF2, 12% for ωB97M-V, 15% for RPBE-D3 and 17% for HSE06-D3. In 70 random cases, two searches that were at least as thorough as this one differed by over 0.05 eV in five (by up to 1.2 eV, or about 50%), and in a sixth only one of them found a minimum with the molecule whole. So a lower structure is missed in a few per cent or more. In 25 cases, 1.3 to 2 times the area moved the energy by 0.02 eV on average (1%), and 0.19 at most. In 27 cases on nine crystalline faces, a slab half as thick again moved it by 0.01 eV on average (1%) and 0.08 at most, but on rutile TiO₂(110) the thickness moved it by up to 0.3 eV (12%).", "notes": ["This is the stoichiometric face, whose singly bonded Cu have sunk sideways, 1.6 Å from their sites, and move easily. A face without them may be more stable, and wasn't tried.", "Relaxed again without the adsorbate, the slab ended 0.11 eV below its first form in r²SCAN+rVV10, and the energies count from that lower one. The search was then made again on the lowered slab, and its counts are of that second one."], "adsorption_energy_eV": {"r²SCAN+rVV10": -1.1, "rev-vdW-DF2": -0.88, "RPBE-D3": -1.15, "HSE06-D3": -1.39, "ωB97M-V": -1.24}, "agreement": "The 5 functionals agree on the sign. They span 0.51 eV, or 46% of r²SCAN+rVV10's value.", "lower_product_from_another_start": {"about": "So in r²SCAN+rVV10 the whole adsorbate is at best metastable. The barrier to this wasn't calculated and may be high, and other products may lie lower.", "binding": "It is split into C3H7Cl2Si (bonded to the surface's Cu and O) and Cl (bonded to the surface's Cu). Within the adsorbate 1 Si–Cl bond opened.", "energy_from_the_same_zero_eV": {"r²SCAN+rVV10": -2.68, "rev-vdW-DF2": -2.13, "RPBE-D3": -2.44, "HSE06-D3": -3.03, "ωB97M-V": -2.83}}, "log10_of_the_desorption_rate_per_s": {"about": "Only an estimate, which takes the binding energy for the barrier. Its prefactor of 1e16 per second is assumed, and could be off by two or three powers of ten. Each 0.1 eV of error in the energy is about another, and r²SCAN+rVV10 mostly binds too strongly, so the true rate is probably higher, and may lie outside the range. A reaction may come first.", "150 °C": {"r²SCAN+rVV10": 3, "range_over_the_functionals": [-1, 6]}, "300 °C": {"r²SCAN+rVV10": 6, "range_over_the_functionals": [4, 8]}}, "in_r²SCAN+rVV10": {"geometry": {"about": "A bond here is a distance within 0.4 Å of the sum of two covalent radii, or 0.3 Å with H.", "binding": "1 of its Cl is bonded to 1 Cu of the surface.", "bonds_to_the_surface": {"adsorbate Cl (which had bonds to 1 Si) to surface Cu (which had bonds to 1 O)": {"ang": [2.25], "bond_index_ICOBI": [0.23]}}, "height_of_its_lowest_Cl_over_the_outermost_O_ang": 1.58, "its_most_changed_bonds_free_and_adsorbed_ang": {"Si–Cl": [[2.042, 2.113], [2.04, 2.032], [2.041, 2.035]]}, "largest_move_in_the_slab_but_for_H_ang": {"Cu": 0.69}, "shortest_distance_to_its_periodic_images_ang": 6.23}, "parts_of_the_energy_eV": {"straining_the_slab": 0.22, "straining_the_adsorbate": 0.08, "between_its_periodic_images_without_the_slab": -0.01, "joining_the_two_in_those_shapes": -1.39}, "rVV10's_term_within_the_whole_eV": -0.52, "bader_charges_e": {"net_on_the_adsorbate's_atoms": 0.01, "at_its_closest_bonds_before_and_after": {"adsorbate Cl (which had bonds to 1 Si)": [-0.78, -0.74], "surface Cu (which had bonds to 1 O)": [0.33, 0.49]}}, "dipole_of_the_free_adsorbate_debye": 2.16, "shift_of_the_vacuum_level_on_adsorption_eV": -0.56, "other_relaxed_structures": [{"binding": "1 of its Cl is bonded to 1 Cu of the surface; 1 of its C is bonded to 1 Cu of the surface.", "closest_bonds": ["adsorbate Cl (which had bonds to 1 Si) to surface Cu (which had bonds to 1 O), 2.26 Å", "adsorbate C (which had bonds to 1 C and 3 H) to surface Cu (which had bonds to 1 O), 2.42 Å"], "energy_from_the_same_zero_eV": -1.06}], "structure": {"about": "In Å, from the slab's nearest atom, with z along the outward normal.", "cell_ang": [[11.965, 0.0, 0.0], [-5.982, 10.362, 0.0], [0.0, 0.0, 30.0]], "adsorbate": ["Si -1.79 1.02 3.14", "C -1.01 -3.06 2.41", "C -1.83 -1.82 2.73", "C -0.94 -0.59 2.93", "H -0.32 -3.30 3.22", "H -0.42 -2.91 1.50", "H -1.66 -3.93 2.24", "H -2.54 -1.63 1.91", "H -2.45 -1.99 3.62", "H -0.28 -0.46 2.06", "H -0.29 -0.72 3.81", "Cl -0.56 2.61 2.80", "Cl -3.40 1.21 1.79", "Cl -2.68 1.22 4.96"], "nearest_atoms_of_the_slab": ["O 0.00 0.00 0.00", "Cu -2.81 1.52 -0.36", "O -3.09 -1.75 -0.81", "O -3.10 -5.23 0.25", "Cu -1.53 -0.77 -0.60", "Cu -0.14 -4.61 -0.82", "Cu -3.11 -3.55 -0.38", "Cu 1.27 -1.16 -0.54", "Cu -4.81 -1.22 -0.41", "Cu -0.17 1.71 -0.55", "Cu -1.84 -6.33 -0.44", "O -3.53 4.49 0.29", "Cu 2.38 -4.20 -0.41", "Cu -5.00 3.69 -0.34", "O -0.21 3.54 -0.81", "O -0.39 -3.41 -2.26", "Cu -1.95 4.01 -0.44", "O 2.58 -2.42 -0.83", "O -6.38 -0.68 0.28", "Cu -6.54 0.98 -0.42"]}}, "orbital_levels_from_the_vacuum_eV": {"about": "A thin slab's edges differ from a thick crystal's, and may be those of either face. An empty level within 1.2 eV of the vacuum is left out.", "r²SCAN+rVV10": {"free_adsorbate": {"highest_filled": -7.87}, "clean_slab_on_the_mesh": {"highest_filled": -5.04, "lowest_empty": -4.18}, "with_the_adsorbate_on_the_mesh": {"highest_filled": -4.48, "lowest_empty": -3.58, "shares_of_those_on_the_adsorbate": [0.0, 0.01]}}, "HSE06": {"free_adsorbate": {"highest_filled": -8.51}, "clean_slab_on_the_mesh": {"highest_filled": -5.63, "lowest_empty": -3.61}, "with_the_adsorbate_on_the_mesh": {"highest_filled": -5.13, "lowest_empty": -3.06, "shares_of_those_on_the_adsorbate": [0.0, 0.01]}}}, "runs_below": "They are those on the slab with its adsorbate, and any that ran out of memory. The references' had like inputs, and are left out with their warnings. The first steps were stopped after six on purpose, which the DFT code can call a failure.", "run_times": ["relaxations with a learned potential, and not DFT, 2 runs (110 atoms): 39 to 55 s each on one shared H100.", "search for poses with the learned potential PET-MAD-S 1.6.0 and D3, 2 runs (110 atoms): 1,444 to 1,544 s each on 16 vCPUs (AMD EPYC).", "r²SCAN+rVV10 first steps from several poses in the DFT code, 9 runs (110 atoms): 254 to 1,121 s each on 8 vCPUs (AMD EPYC, Intel Xeon).", "r²SCAN+rVV10 relaxation, 15 runs (110 atoms): 50 to 1,106 s each on 8 vCPUs (AMD EPYC, Intel Xeon).", "run in the DFT code that needed more memory, 9 runs: 200 to 1,065 s each on 8 vCPUs (AMD EPYC, Intel Xeon).", "r²SCAN+rVV10 single point, 7 runs (110 atoms): 141 to 608 s each on 16 vCPUs (AMD EPYC, Intel Xeon).", "r²SCAN+rVV10 single point (110 atoms): 519 s on 8 vCPUs (AMD EPYC).", "rev-vdW-DF2 and RPBE single points, 2 runs (110 atoms): 67 to 85 s each on 8 vCPUs (AMD EPYC, Intel Xeon).", "HSE06 single point, 2 runs (110 atoms): 865 to 1,826 s each on 8 vCPUs (Intel Xeon).", "ωB97M-V single point, 2 runs (110 atoms): 1,448 to 1,801 s each on 16 vCPUs (AMD EPYC, Intel Xeon)."]}